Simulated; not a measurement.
{"formula": "YCu3O2(SeO3)2Cl", "space_group": "Pmmn", "property": "Bader charges", "method": {"name": "r²SCAN+U (U = 3 eV on Cu), with Bader's analysis of the density", "program": "our DFT code", "known_error": "In our tests on over 100 crystals, our DFT code's and VASP's mean charges of an element differed by 0.01 e in the median, and by about 0.3 e at most, in perchlorates, where our DFT code's match a calculation with all the electrons."}, "notes": ["A Bader charge is not an oxidation state: in a salt it's usually smaller, and in an alloy it also counts how the atoms share the space.", "Our own script averages the atoms' charges, and gives any maximum of the density on a bond between two like atoms of a non-metal or metalloid to those atoms.", "The remaining notes are on the crystal's structure and ground state.", "In our tests on ten oxides and oxychlorides of divalent Cu, the gap in r²SCAN with a U missed measured ones by 0.4 eV on average, and was from 1.0 too narrow to 0.4 too wide.", "r²SCAN+U can choose the wrong magnetic order, or give one to a crystal that really has none."], "caution": "The crystal's structure or ground state is in some doubt; see the notes after the results.", "values": {"mean_charges_e": {"Y": 2.35, "Cu": 1.22, "Se": 2.09, "Cl": -0.77, "O": -1.18}, "mean_basin_volumes_Å3": {"Y": 12.5, "Cu": 10.5, "Se": 15.2, "Cl": 30.3, "O": 13.0}}, "structure": {"origin_choice": 2, "cell": {"a": 6.296, "b": 9.466, "c": 7.001}, "sites": [["Y", "2a", 0.25, 0.25, 0.264], ["Cu", "2a", 0.25, 0.25, 0.7951], ["Cu", "4c", 0, 0, 0], ["Se", "4e", 0.25, 0.56, 0.5908], ["Cl", "2b", 0.25, 0.75, 0.1416], ["O", "4e", 0.25, 0.1115, 0.9959], ["O", "4e", 0.25, 0.1197, 0.575], ["O", "8g", 0.0386, 0.5878, 0.7387]], "relaxed_in": "r²SCAN+U (U = 3 eV on Cu)", "starting_structure": "a calculated one from the Materials Project"}, "ground_state": {"method": "r²SCAN+U", "program": "our DFT code", "energy_above_hull_meV_per_atom": 0, "magnetic_order": "ferromagnetic", "kind_of_order_is_decided_in_this_method": false}, "notes_on_the_results": {"notes": ["The remaining notes are on the crystal's structure and ground state.", "The magnetic order is undecided, since the lowest states are too close to rank with confidence.", "The gap depends on the order: in r²SCAN+U and on the same k-points, another state, with opposed spins and no net moment, has a gap that is 0.09 eV wider."]}, "run_times": {"this_property": ["Our DFT code, r²SCAN+U single point with Bader charges (30 atoms, 96 k-points, spin-polarised): 91 s on 16 vCPUs (Intel Xeon)."]}}